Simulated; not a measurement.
{"reaction": "SiMe3(SiMe3) → SiMe3 + SiMe3", "what": "Loss of SiMe3 from trimethyl(trimethylsilyl)silane as a radical, in the gas", "ligands": {"Me": "methyl", "SiMe3": "trimethylsilyl"}, "about": "Each species is calculated as one uncharged molecule in vacuum, in its lowest form found, whatever its form in a real solid, liquid or vapour. Molecules are chosen to fill series, and some have never been made.", "series": ["Loss of SiMe3 from MMe3(SiMe3) as a radical, in the gas", "Loss of X from SiMe3X as a radical, in the gas", "Loss of SiMe3 from Si(SiMe3)Z3 as a radical, in the gas"], "method": {"program": "The DFT code, in Gaussian basis sets, with all electrons and scalar relativity (X2C).", "structures": "Shapes, conformers and spins were searched with the learned potential OrbMol-v2. The lowest few of each spin were then relaxed in PBE0-D3(BJ), which also gave the harmonic vibrations. That used x2c-TZVPPall on C and H, and the energies' basis on other atoms.", "energies": "Single points on those structures, each with a search for lower electronic states, in x2c-TZVPPall (quadruple zeta from K on) with added diffuse functions, and with no counterpoise correction. Open shells are unrestricted, and so is a singlet where that lowers it. Each species has the spin that is lowest in ωB97M-V, which is the main method. ωB97M(2) is a double hybrid.", "CCSD(T)": "On restricted Hartree–Fock orbitals, in x2c-TZVPPall, plus MP2's change on going to x2c-QZVPPall with added diffuse functions. Hf to Hg instead have cc-pwCVTZ-PP and cc-pwCVQZ-PP, with core potentials. The valence is correlated, with any shells just under it, and the rest is frozen. It isn't extrapolated to a complete basis.", "thermal_terms": "An ideal gas at 1 bar, of rigid rotors with PBE0-D3(BJ)'s unscaled harmonic vibrations. The entropy of modes under about 100 cm⁻¹ is damped by Grimme's formula. Only one conformer counts, so entropies and free energies of floppy molecules are rough. All the methods share these terms, and the spin–orbit shift.", "charges_and_bond_orders": "Intrinsic charges and spin populations come from the DFT code's own form of intrinsic atomic orbitals, and bond orders are Wiberg–Mayer indices in similar orbitals.", "spin_orbit_coupling": "Only degenerate radicals' first-order lowering is counted, from their PBE0 orbitals, or for a free atom from the DFT code's built-in PBE atom."}, "check_against_measurements": "On 36 measured main-group bond enthalpies (nearly all to H, halogens or alkyls, and none of them to Ga or In), ωB97M-V is off by a mean of 10 kJ/mol (3.1%), and passes the marks that were set beforehand. Its changes between like molecules are 18% off, and 40 of the 40 clear ones have the right sign. The other methods' mean errors are PBE0-D3(BJ) 4.7% on 39, r²SCAN-D4 5.4% on 39, ωB97M(2) 3.3%, CCSD(T) 3.3% on 38. Cases that the two ωB97M functionals were probably fitted to don't count for those.", "check_of_the_search": "Of 139 random reactions that were searched again, with 2.5 times the effort and other random starts, 0 of 263 species and 2 of 32 saddles came out over 4 kJ/mol lower. The largest fall in a barrier was 41 kJ/mol (13%). The reaction enthalpies moved by a mean of 0.1 kJ/mol (0.04%). That leaves out 1 whose repeat hadn't ended.", "products_less_reactants": {"enthalpy_at_298_K_kJ_per_mol": {"ωB97M-V": 338.4, "PBE0-D3(BJ)": 318.0, "r²SCAN-D4": 303.2, "ωB97M(2)": 333.2, "CCSD(T)": 331.1}, "agreement": "The 5 values agree on its sign. They span 35 kJ/mol, or 10% of ωB97M-V's.", "its_parts_kJ_per_mol": {"ωB97M-V electronic energy": 346.2, "spin–orbit shift": 0.0, "PBE0-D3(BJ) zero-point energy": -8.0, "heating to 298 K": 0.2}, "PBE0-D3(BJ)_entropy_at_298_K_J_per_mol_K": 187, "ωB97M-V_Gibbs_energy_at_1_bar_kJ_per_mol": {"298 K": 283, "500 K": 243, "700 K": 204}, "D3(BJ)_dispersion's_part_of_PBE0's_value_kJ_per_mol": 17.9}, "the_broken_bond_in_PBE0-D3(BJ)": {"ligand": "SiMe3", "distances_Å": {"Si–Si": 2.349}, "bond_order": 0.9, "relaxed_force_constant_N_per_m": 164, "ligand's_intrinsic_charge_e": 0.0, "electronic_energy_to_part_the_unrelaxed_fragments_kJ_per_mol": 327, "their_relaxation_afterwards_kJ_per_mol": {"the rest": -1, "the ligand": -1}}, "ceilings_on_the_rate": {"method": "A rough ceiling, as no path was searched: the equilibrium constant, times the rate at which the two products would rejoin if every collision of hard spheres 5 Å across did so, and at most kT/h. A barrier to rejoining, a change of spin or the need to line up makes the real rate lower, perhaps by powers of ten. It's the forward rate alone, in the high-pressure limit, so a small molecule at a reactor's pressure can be far slower, and a surface far faster. The rates aren't checked against measurements, and an error of 10 kJ/mol changes one 8-fold at 300 °C. The methods share their entropies, whose error can be tenfold too, and isn't in the spread.", "200 °C": {"log10_of_the_rate_per_s": {"ωB97M-V": -17.9, "PBE0-D3(BJ)": -15.7, "r²SCAN-D4": -14.1, "ωB97M(2)": -17.4, "CCSD(T)": -17.1}, "spread_across_methods_in_powers_of_ten": 3.9, "in_ωB97M-V": {"set_by": "the products' parting", "ΔH_kJ_per_mol": 336, "log10_of_the_prefactor_of_exp(−ΔH/RT)_per_s": 19.2}}, "300 °C": {"log10_of_the_rate_per_s": {"ωB97M-V": -11.4, "PBE0-D3(BJ)": -9.6, "r²SCAN-D4": -8.2, "ωB97M(2)": -10.9, "CCSD(T)": -10.8}, "spread_across_methods_in_powers_of_ten": 3.2, "in_ωB97M-V": {"set_by": "the products' parting", "ΔH_kJ_per_mol": 335, "log10_of_the_prefactor_of_exp(−ΔH/RT)_per_s": 19.1}}, "400 °C": {"log10_of_the_rate_per_s": {"ωB97M-V": -6.8, "PBE0-D3(BJ)": -5.3, "r²SCAN-D4": -4.1, "ωB97M(2)": -6.4, "CCSD(T)": -6.3}, "spread_across_methods_in_powers_of_ten": 2.7, "in_ωB97M-V": {"set_by": "the products' parting", "ΔH_kJ_per_mol": 333, "log10_of_the_prefactor_of_exp(−ΔH/RT)_per_s": 19.0}}}, "species": [{"species": "SiMe3(SiMe3)", "name": "trimethyl(trimethylsilyl)silane", "formula": "C6H18Si2", "spin": "singlet", "starts_relaxed": {"by the learned potential": 24, "by DFT, until clearly higher": 1}, "in_PBE0-D3(BJ)": {"bonds_to_the_centre": [{"ligand": "Me", "count": 3, "distances_Å": {"Si–C": 1.883}, "bond_order": 0.91, "relaxed_force_constant_N_per_m": 273, "ligand's_intrinsic_charge_e": -0.29}, {"ligand": "SiMe3", "count": 1, "distances_Å": {"Si–Si": 2.349}, "bond_order": 0.9, "relaxed_force_constant_N_per_m": 164, "ligand's_intrinsic_charge_e": 0.0}], "angles_degrees": {"C–Si–C": [109], "C–Si–Si": [110]}, "centre's_charge_e": {"intrinsic": 0.86}, "dipole_moment_D": 0.0, "highest_filled_level_eV": -6.8, "orbital_gap_eV": 6.5, "zero_point_energy_kJ_per_mol": 582.9, "entropy_at_298_K_J_per_mol_K": 487, "strongest_harmonic_infrared_bands_[cm⁻¹,km/mol]": [[838, 288], [857, 202], [1268, 137], [3120, 70], [3128, 60]], "atoms_Å": "Si 0.000 0.000 0.000; C -1.524 0.368 -1.042; H -2.364 -0.266 -0.752; H -1.321 0.191 -2.102; H -1.836 1.409 -0.932; C 1.411 1.110 -0.567; H 1.638 0.940 -1.623; H 2.320 0.918 0.006; H 1.156 2.166 -0.446; C 0.496 -1.798 -0.257; H 1.387 -2.049 0.324; H -0.304 -2.476 0.049; H 0.716 -1.993 -1.309; C -1.864 -0.731 2.843; Si -0.465 0.390 2.269; C 1.065 0.040 3.309; C -0.977 2.184 2.522; H -2.777 -0.549 2.271; H -2.091 -0.559 3.899; H -1.600 -1.784 2.726; H 1.387 -0.998 3.201; H 0.862 0.218 4.369; H 1.898 0.682 3.016; H -1.196 2.381 3.575; H -1.872 2.424 1.944; H -0.185 2.869 2.211"}}, {"species": "SiMe3", "name": "trimethylsilicon", "formula": "C3H9Si", "spin": "doublet", "⟨S²⟩_in_ωB97M-V": 0.751, "starts_relaxed": {"by the learned potential": 16, "by DFT, until clearly higher": 1}, "in_PBE0-D3(BJ)": {"bonds_to_the_centre": [{"ligand": "Me", "count": 3, "distances_Å": {"Si–C": 1.879}, "bond_order": 0.93, "relaxed_force_constant_N_per_m": 273, "ligand's_intrinsic_charge_e": -0.28}], "angles_degrees": {"C–Si–C": [110]}, "centre's_charge_e": {"intrinsic": 0.85, "Bader": 2.1}, "centre's_intrinsic_spin_population": 0.89, "dipole_moment_D": 0.73, "highest_filled_level_eV": -5.2, "orbital_gap_eV": 3.71, "zero_point_energy_kJ_per_mol": 287.4, "entropy_at_298_K_J_per_mol_K": 337, "strongest_harmonic_infrared_bands_[cm⁻¹,km/mol]": [[725, 30], [860, 192], [1261, 46], [3029, 30], [3112, 22]], "atoms_Å": "Si 0.000 0.000 0.000; C 0.054 0.152 1.872; H -0.564 -0.611 2.349; H 1.072 0.048 2.250; H -0.323 1.133 2.182; C 1.090 1.308 -0.794; H 0.731 2.309 -0.529; H 1.080 1.225 -1.882; H 2.124 1.222 -0.457; C -1.767 0.159 -0.618; H -2.412 -0.603 -0.177; H -2.173 1.140 -0.350; H -1.819 0.059 -1.704"}}, {"species": "SiMe3", "name": "trimethylsilyl radical", "formula": "C3H9Si", "smiles": "C[Si](C)C", "spin": "doublet", "⟨S²⟩_in_ωB97M-V": 0.751}], "run_times": ["search over shapes, conformers and spins, with the learned potential OrbMol-v2, 3 runs (13 to 26 atoms): 18 to 77 s each on 4 vCPUs (AMD EPYC).", "PBE0-D3(BJ) relaxations and vibrations, in the DFT code (26 atoms): 129 s on 8 vCPUs (AMD EPYC).", "single points in four functionals, with PBE0's charges and bond orders, in the DFT code (26 atoms): 142 s on 8 vCPUs (AMD EPYC).", "PBE0-D3(BJ) relaxations and vibrations, in the DFT code, 2 runs (13 atoms): 30 to 36 s each on 4 vCPUs (AMD EPYC).", "single points in four functionals, with PBE0's charges and bond orders, in the DFT code, 2 runs (13 atoms): 38 to 47 s each on 4 vCPUs (AMD EPYC).", "CCSD(T) in a triple-zeta basis, and MP2 in a quadruple-zeta one, in the DFT code (26 atoms): 458 s on 32 vCPUs (AMD EPYC).", "CCSD(T) in a triple-zeta basis, and MP2 in a quadruple-zeta one, in the DFT code, 2 runs (13 atoms): 43 to 49 s each on 16 vCPUs (AMD EPYC).", "PBE0-D3(BJ) single points of the two unrelaxed fragments, in the DFT code (13 atoms): 6 s on 8 vCPUs (AMD EPYC)."]}